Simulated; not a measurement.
{"formula": "CuBS2", "space_group": "P2_1", "property": "effective masses", "method": {"name": "r²SCAN without spin–orbit coupling or phonons, as the bare bands' conductivity masses, averaged over each edge's carriers at 300 K", "program": "The DFT code and BoltzTraP2 26.3.1", "known_error": "In our tests against HSE06 with spin–orbit coupling, r²SCAN's mean masses were 8% off for the electrons of 12 semiconductors and 13% off for the holes of nine, which were mostly too light."}, "notes": ["A carrier's mass is the harmonic mean over directions.", "The distance to the next band is the least at one k-point, among the states within 0.1 eV of the edge.", "Coordinates of k are in the reciprocal axes of the conventional cell.", "The remaining notes are on the crystal's structure and ground state.", "r²SCAN puts Cu's and Ag's filled d levels too high, so such a compound's gap is typically 0.6 to 1.1 eV too narrow, and can close."], "caution": "The crystal's structure or ground state is in some doubt; see the notes after the results.", "structure": {"cell": {"a": 3.927, "b": 4.74, "c": 6.786, "beta": 91.99}, "sites": [["Cu", "2a", 0.2232, 0, 0.1465], ["B", "2a", 0.0788, 0.1446, 0.63], ["S", "2a", 0.1968, 0.3287, 0.3977], ["S", "2a", 0.2686, 0.2554, 0.8613]], "relaxed_in": "r²SCAN", "starting_structure": "a calculated one from the Alexandria database"}, "values": {"electron_mass_mₑ": 0.93, "electron_masses_by_direction_mₑ": {"at 10° from a": 0.57, "along b": 0.88, "at 10° from the normal to the ab plane": 2.9}, "electron_density_of_states_mass_mₑ": 2.6, "effective_density_of_conduction_states_at_300_K_per_cm3": 1e+20, "conduction_bottom_at": "near k = (0.01, 0.28, 0.09)", "distance_to_the_next_conduction_band_eV": 0.69, "hole_mass_mₑ": 1.8, "hole_masses_by_direction_mₑ": {"at 23° from a": 1.5, "along b": 1.7, "at 23° from the normal to the ab plane": 2.4}, "hole_density_of_states_mass_mₑ": 4.3, "effective_density_of_valence_states_at_300_K_per_cm3": 2.2e+20, "valence_top_at": "near k = (0.05, 0.32, 0.12)", "distance_to_the_next_valence_band_eV": 0.03}, "ground_state": {"method": "r²SCAN", "program": "dft", "energy_above_hull_meV_per_atom": 68, "magnetic_order": "none"}, "notes_on_the_results": {"notes": ["The remaining notes are on the crystal's structure and ground state.", "The crystal lies 68 meV per atom above another structure of this formula, one from the Materials Project in space group I-42d."]}, "run_times": {"this_property": ["r²SCAN single point with band energies, 2 runs (8 atoms, 72 k-points): 7 s (bands at 2 k-points) and 17 s (bands at 124 k-points) on 4 vCPUs (AMD EPYC).", "r²SCAN single point with band energies, 4 runs (8 atoms, 72 k-points): from 7 s (bands at 271 k-points) to 8 s (bands at 320 k-points) on 16 vCPUs (AMD EPYC), summing to 31 s.", "BoltzTraP2, band interpolation and Boltzmann transport (8 atoms, 5 bands, 624 irreducible k-points): 9 s on 4 vCPUs (AMD EPYC).", "Together these used 10 vCPU-minutes."]}}